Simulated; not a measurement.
{"formula": "MgP4", "space_group": "P2_1/c", "property": "phonon spectrum", "method": {"name": "harmonic phonons by finite displacements in r²SCAN", "program": "The DFT code for the forces and phonopy 4.13 for the interpolation, with our own scripts for the force constants and sums", "known_error": "In our tests of r²SCAN on insulators without moments, the highest optical frequency at Γ, without any longitudinal shift, was typically 1.3% from the measured one (91 crystals) and the entropy at 298 K 1.2% (62), with nine in ten within about 6 and 4%, but one soft polar mode was 30% too low."}, "notes": ["The force constants are from frozen waves at 10 distinct wavevectors, on a superlattice that is at least 14 Å across.", "The LO–TO splitting is from Born charges and ε∞ found by perturbation theory with r²SCAN.", "The sums over the modes are given whether or not the crystal survives to each temperature, and leave out anharmonicity and thermal expansion.", "An instability between the calculated wavevectors could be missed, as could a weak one to a uniform strain.", "The Debye temperature is that of a Debye spectrum with the same mean frequency, and can lie far from the usual one, which rests on the sound waves.", "The dispersion's lines are in the reciprocal axes of the conventional cell, and run from Γ up to the wave that doubles the primitive cell. A point with * is interpolated, which is least sure for the lowest branches, and can make a real mode imaginary. At ζ = 0 the longitudinal modes have their shift for that direction.", "Wavevectors q are in the reciprocal axes of the conventional cell."], "values": {"has_imaginary_modes": false, "highest_frequency_cm-1": 494, "optical_frequencies_at_gamma_cm-1": [127, 131, 160, 163, 164, 170, 174, 201, 220, 238, 250, 281, 286, 304, 314, 323, 348, 396, 406, 420, 427, 448, 452, 466, 469, 475, 491], "frequencies_at_zone_boundary_cm-1": {"q = (0, 0, 1/2)": [77, 77, 100, 100, 146, 146, 156, 156, 186, 186, 195, 195, 227, 227, 269, 269, 322, 322, 348, 348, 401, 401, 425, 425, 453, 453, 466, 466, 486, 486], "q = (1/2, 1/2, 1/2)": [86, 86, 128, 128, 135, 135, 141, 141, 174, 174, 228, 228, 228, 228, 291, 291, 295, 295, 352, 352, 420, 420, 424, 424, 431, 431, 469, 469, 486, 486], "q = (1/2, 0, 0)": [97, 99, 111, 117, 136, 146, 149, 161, 170, 190, 232, 244, 251, 258, 261, 270, 294, 308, 338, 346, 396, 396, 421, 425, 441, 441, 466, 473, 473, 494], "q = (1/2, 1/2, 0)": [97, 97, 132, 132, 147, 147, 162, 162, 168, 168, 196, 196, 206, 206, 289, 289, 320, 320, 354, 354, 413, 413, 425, 425, 434, 434, 472, 472, 482, 482], "q = (1/2, 0, 1/2)": [109, 109, 118, 118, 147, 147, 162, 162, 195, 195, 211, 211, 231, 231, 278, 278, 315, 315, 325, 325, 397, 397, 424, 424, 442, 442, 469, 469, 485, 485], "q = (0, 1/2, 0)": [112, 112, 127, 127, 137, 137, 157, 157, 191, 191, 201, 201, 237, 237, 283, 283, 310, 310, 333, 333, 415, 415, 422, 422, 428, 428, 472, 472, 486, 486], "q = (0, 1/2, 1/2)": [117, 117, 126, 126, 141, 141, 147, 147, 179, 179, 219, 219, 241, 241, 280, 280, 301, 301, 339, 339, 417, 417, 421, 421, 429, 429, 469, 469, 489, 489]}, "dispersion_cm-1": {"(ζ, 0, 0)": {"ζ = 0": [0, 0, 0, 127, 143, 160, 163, 164, 170, 174, 201, 220, 250, 257, 281, 286, 314, 318, 323, 351, 396, 406, 420, 427, 448, 452, 468, 469, 475, 491], "ζ = 1/4*": [57, 63, 96, 123, 141, 145, 152, 163, 169, 180, 218, 240, 251, 254, 272, 272, 305, 317, 335, 342, 397, 401, 420, 426, 445, 447, 467, 471, 474, 493], "ζ = 1/2": [97, 99, 111, 117, 136, 146, 149, 161, 170, 190, 232, 244, 251, 258, 261, 270, 294, 308, 338, 346, 396, 396, 421, 425, 441, 441, 466, 473, 473, 494]}, "(0, ζ, 0)": {"ζ = 0": [0, 0, 0, 131, 136, 162, 163, 164, 171, 174, 203, 220, 238, 250, 281, 286, 304, 314, 332, 348, 396, 406, 420, 427, 448, 452, 466, 473, 475, 491], "ζ = 1/4*": [63, 70, 100, 132, 136, 154, 158, 160, 167, 187, 193, 226, 240, 251, 267, 289, 305, 319, 332, 339, 401, 411, 420, 424, 436, 446, 469, 472, 480, 490], "ζ = 1/2": [112, 112, 127, 127, 137, 137, 157, 157, 191, 191, 201, 201, 237, 237, 283, 283, 310, 310, 333, 333, 415, 415, 422, 422, 428, 428, 472, 472, 486, 486]}, "(0, 0, ζ)": {"ζ = 0": [0, 0, 0, 127, 131, 160, 163, 164, 170, 176, 201, 220, 239, 250, 281, 286, 306, 314, 323, 362, 396, 406, 420, 427, 448, 459, 467, 469, 475, 491], "ζ = 1/4*": [42, 49, 81, 118, 124, 149, 156, 173, 180, 182, 197, 206, 234, 249, 263, 276, 316, 323, 332, 359, 398, 404, 422, 427, 449, 457, 466, 468, 479, 489], "ζ = 1/2": [77, 77, 100, 100, 146, 146, 156, 156, 186, 186, 195, 195, 227, 227, 269, 269, 322, 322, 348, 348, 401, 401, 425, 425, 453, 453, 466, 466, 486, 486]}}, "density_of_states": {"bin_width_cm-1": 25, "percent_of_modes": [0, 0, 1, 3, 6, 10, 8, 6, 5, 6, 4, 4, 6, 6, 1, 2, 10, 8, 7, 7]}, "mean_frequency_cm-1": 286, "mean_frequency_by_element_cm-1": {"Mg": 217, "P": 303}, "debye_temperature_of_the_mean_frequency_K": 548, "widest_gap_cm-1": 33, "branch_groups": [{"branches": 20, "range_cm-1": [0, 362], "kinetic_energy_percent": {"P": 70, "Mg": 30}}, {"branches": 6, "range_cm-1": [395, 459], "kinetic_energy_percent": {"P": 99}}, {"branches": 4, "range_cm-1": [466, 494], "kinetic_energy_percent": {"P": 100}}], "zero_point_energy_meV_per_atom": 53.2, "vibrational_free_energy_meV_per_atom": {"50 K": 53, "100 K": 51, "200 K": 41, "298 K": 22, "600 K": -75, "1000 K": -260}, "vibrational_entropy_J_per_K_mol_atoms": {"50 K": 1.2, "100 K": 5.3, "200 K": 14.6, "298 K": 22.3, "600 K": 38.1, "1000 K": 50.5}, "isochoric_heat_capacity_J_per_K_mol_atoms": {"50 K": 3.1, "100 K": 9.3, "200 K": 17.5, "298 K": 20.9, "600 K": 23.8, "1000 K": 24.5}, "isochoric_specific_heat_at_298_K_J_per_g_K": 0.705, "mean_on_site_force_constant_N_per_m": {"Mg": 80, "P": 200}, "rms_displacement_along_one_axis_at_298_K_Å": {"Mg": 0.11, "P": 0.084}, "rms_displacement_along_one_axis_at_0_K_Å": {"Mg": 0.063, "P": 0.049}, "rms_displacement_by_axis_at_298_K_Å": {"Mg": {"a": 0.116, "b": 0.118, "c": 0.095}, "P": {"a": 0.086, "b": 0.084, "c": 0.081}}}, "structure": {"cell": {"a": 5.176, "b": 5.104, "c": 7.56, "beta": 98.76}, "sites": [["Mg", "2a", 0, 0, 0], ["P", "4e", 0.2536, 0.206, 0.7536], ["P", "4e", 0.3975, 0.6086, 0.0994]], "relaxed_in": "r²SCAN", "starting_structure": "a measured one from the Crystallography Open Database"}, "ground_state": {"method": "r²SCAN", "program": "dft", "energy_above_hull_meV_per_atom": 0, "magnetic_order": "none"}, "notes_on_the_results": {"notes": ["The optical frequencies at Γ are without the shift of the longitudinal modes, which takes none above the highest.", "The zone's boundary is listed only where a wave doubles the cell. The softest mode there has 85% of its kinetic energy on P and 15% on Mg. P moves furthest.", "The remaining notes are on the crystal's structure and ground state.", "At its size, the gap in r²SCAN is typically 20 to 40% too narrow, by our tests, and can be under half the real one."]}, "run_times": {"this_property": ["r²SCAN single point, 108 runs: from 7 s (10 atoms, 384 k-points) to 63 s (40 atoms, 96 k-points) on 16 vCPUs (AMD EPYC), summing to 57 min.", "r²SCAN DFPT permittivity and Born charges with their ground state (10 atoms, 120 k-points, further k-points of its own for the field's response): 36 s on 16 vCPUs (AMD EPYC).", "phonopy, phonon spectrum and thermal properties from given force constants (10 atoms): 4 s on 4 vCPUs (Intel Xeon).", "phonopy, phonon density of states from given force constants (10 atoms): 2 s on 4 vCPUs (Intel Xeon).", "phonopy, phonon dispersion from given force constants (10 atoms): 2 s on 4 vCPUs (Intel Xeon).", "Together these used 15 vCPU-hours."]}}